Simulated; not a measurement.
{"formula": "Cs2LiPS4", "space_group": "Fddd", "property": "refractive index and optical absorption", "method": {"name": "r²SCAN+rVV10 by independent particles, moved to HSE06's gap, without excitons, local fields, phonons or spin–orbit coupling", "program": "dft", "known_error": "In our tests on 54 crystals with direct gaps over 1.2 eV, it missed the refractive index measured below the gap by 3% on average, while Abbe numbers were about a quarter too high, and absorption near the edge was often only half the measured."}, "notes": ["The onsets share the error of HSE06's gap. In our tests on 150 semiconductors to which it gave 1 to 4 eV, HSE06 missed the measured gap by 0.3 eV on average, and was up to about 1 eV too narrow in ionic ones.", "The remaining notes are on the crystal's structure and ground state.", "The gap in r²SCAN+rVV10 is typically 20 to 30% too narrow, by our tests."], "caution": "The crystal's structure or ground state is in some doubt; see the notes after the results.", "structure": {"origin_choice": 2, "cell": {"a": 5.8, "b": 13.316, "c": 24.214}, "sites": [["Cs", "16g", 0.125, 0.125, 0.3008], ["Li", "8a", 0.125, 0.125, 0.125], ["P", "8b", 0.125, 0.125, 0.625], ["S", "32h", 0.0822, 0.2868, 0.8264]], "relaxed_in": "r²SCAN+rVV10", "starting_structure": "a calculated one from the Alexandria database"}, "values": {"refractive_index_at_long_wavelengths": 1.92, "electronic_permittivity": 3.68, "refractive_index_at_589_nm": 1.97, "refractive_index_at_589_nm_by_polarisation": {"along a": 1.99, "along b": 1.96, "along c": 1.96}, "birefringence_at_long_wavelengths": 0.029, "birefringence_at_589_nm": 0.032, "abbe_number": 25, "onset_of_direct_absorption_at_1_per_μm_eV": 4.24, "onset_above_band_gap_eV": 0.39, "onset_of_direct_absorption_at_10_per_μm_eV": 5.09, "direct_absorption_at_589_nm_per_μm": 0, "efficiency_of_an_ideal_solar_cell_0.5_μm_thick_by_direct_absorption_percent": 0.0}, "ground_state": {"method": "r²SCAN+rVV10", "program": "dft", "energy_above_hull_meV_per_atom": 29, "magnetic_order": "none"}, "notes_on_the_results": {"notes": ["Every transition is moved up by 0.79 eV, which makes the least direct gap 3.86 eV, as in HSE06. That is also its band gap.", "The transition across r²SCAN+rVV10's least direct gap, at Γ, is forbidden or nearly so: its Kane energy 2|p|²/m is under 0.01 eV. The first transition at that point whose mean Kane energy is 1 eV or more lies 1.27 eV higher.", "Direct absorption that is under 1 per μm, but can still matter in a thick piece, begins at the least direct gap of 3.86 eV.", "Some polarisation reaches 1 per μm at 4.19 eV, and at 4.35 eV all of them do, a spread of 0.16 eV. By axis, it is first reached at 4.35 eV along a, 4.23 eV along b and 4.19 eV along c.", "Up to 11 eV, the mean ε₂, smoothed by 0.1 eV, has peaks of 3.5 at 5.6 eV, 4.6 at 6.9 eV, 8.6 at 8.6 eV and 5.4 at 9.6 eV.", "The remaining notes are on the crystal's structure and ground state.", "The crystal lies 29 meV per atom above another structure of this formula, one from our own calculations in space group C2/c."]}, "run_times": {"this_property": ["HSE06 single point with band energies (16 atoms, 15 k-points, bands at 7 k-points): 14 s on 16 vCPUs (AMD EPYC).", "r²SCAN+rVV10 single point with independent-particle optics (16 atoms, 48 k-points, 24-point k-mesh for the optics, 133 bands, k·p interpolation between the k-points): 54 s on 4 vCPUs (AMD EPYC).", "r²SCAN+rVV10 single point with independent-particle optics (16 atoms, 48 k-points, 1 k-point for the optics, 35 empty bands): 50 s on 4 vCPUs (Intel Xeon).", "Together these used 11 vCPU-minutes."]}}